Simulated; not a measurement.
{"formula": "Ni2Ir", "space_group": "I4/mmm", "property": "Mössbauer parameters", "of": {"nucleus": "193Ir"}, "method": {"name": "r²SCAN", "program": "dft", "known_error": "These runs use the DFT code's usual PAW data, as the ground state did."}, "notes": ["The hyperfine field rests on the calculated magnetic order, leaves out its orbital and dipolar parts, which can be as large, and isn't given as a value. It has hardly been tested at this nucleus, and may be several times off.", "Spin–orbit coupling is left out, which can move the gradients at and beside Ir. In our tests it moved some heavy elements' by next to nothing, and Bi's in Bi₂Se₃ by over half.", "The gradients are those of the magnetic state, whose order, uneven filling of the orbitals or slight distortion can give a site a gradient or an asymmetry that the structure's symmetry forbids.", "The remaining notes are on the crystal's structure and ground state.", "r²SCAN can give a metal moments that are too large, or that the real one lacks, and can choose the wrong order."], "structure": {"cell": {"a": 2.609, "c": 10.603}, "sites": [["Ni", "4e", 0, 0, 0.3297], ["Ir", "2a", 0, 0, 0]], "relaxed_in": "r²SCAN", "starting_structure": "a calculated one from the Alexandria database"}, "values": {"sites": {"Ir": {"isomer_shift_mm_per_s": 0.69, "quadrupole_splitting_mm_per_s": 0.54, "Vzz_1e21_V_per_m2": 3.52, "asymmetry": 0, "Vzz_axis": "along c", "contact_hyperfine_field_T": null}}}, "ground_state": {"method": "r²SCAN", "program": "dft", "energy_above_hull_meV_per_atom": 73, "magnetic_order": "ferromagnetic"}, "notes_on_the_results": {"notes": ["The parameters are for atoms at rest. Velocities are for the γ ray of 73 keV. The splitting has the sign of eQVzz, for the ground level's tabulated quadrupole moment Q of +751 mb (Stone, IAEA, INDC(NDS)-0833, 2021).", "At Ir the calculation gives a contact hyperfine field of −36.8 T, counted as positive along the crystal's net spin moment.", "By Löwdin's projections in the DFT code, Ir's d orbitals hold 8.01 electrons, and dxy + dx²−y² − (dxz + dyz)/2 − dz² is −0.14, with z along the axis of Vzz. These counts move charge from anions to cations, so they compare only between sites with like neighbours, and to about 0.03 electron. A positive imbalance makes Vzz more positive, but uneven p orbitals, which aren't counted, often outweigh it.", "The isomer shift is against Ir metal, from the density at the nucleus by a straight line that is fitted to the measured shifts of 7 sites. So few sites make the known error itself unsure, and five of them are complex ions, which we calculated in salts of our own choice.", "The remaining notes are on the crystal's structure and ground state.", "Another structure of this formula, one from Alexandria in space group Cmcm, lies 26 meV per atom below the crystal."]}, "run_times": {"this_property": ["r²SCAN single point with electric field gradients (3 atoms, 30,375 k-points, spin-polarised): 96 s on 16 vCPUs (Intel Xeon).", "r²SCAN single point with electric field gradients on a coarser k-mesh as a check (3 atoms, 11,979 k-points, spin-polarised): 2.3 min on 4 vCPUs (Intel Xeon).", "r²SCAN single point (3 atoms, 6,400 k-points, spin-polarised): 81 s on 4 vCPUs (AMD EPYC).", "Together these used 40 vCPU-minutes."]}}